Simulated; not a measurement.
{"formula": "C2H4N3O4PZn", "space_group": "Pca2_1", "property": "Bader charges", "method": {"name": "r²SCAN+rVV10, with Bader's analysis of the density", "program": "our DFT code", "known_error": "In our tests on over 100 crystals, our DFT code's and VASP's mean charges of an element differed by 0.01 e in the median, and by about 0.3 e at most, in perchlorates, where our DFT code's match a calculation with all the electrons."}, "notes": ["Sites are numbered by element in the order of the structure's list, and are given only where an element's atoms differ by 0.05 e or more.", "A Bader charge is not an oxidation state: in a salt it's usually smaller, and in an alloy it also counts how the atoms share the space.", "Our own script averages the atoms' charges, and gives any maximum of the density on a bond between two like atoms of a non-metal or metalloid to those atoms.", "The remaining notes are on the crystal's structure and ground state.", "The gap in r²SCAN+rVV10 is typically 20 to 30% too narrow, by our tests."], "values": {"mean_charges_e": {"Zn": 1.38, "C": 1.11, "P": 3.88, "O": -1.51, "N": -1.01, "H": 0.39}, "charges_of_unlike_sites_e": {"N1": -1.37, "N2": -0.89, "N3": -0.77, "H1": 0.19, "H2": 0.56, "H3": 0.66, "H4": 0.16}, "mean_basin_volumes_Å3": {"Zn": 11.2, "C": 8.3, "P": 2.8, "O": 16.4, "N": 15.1, "H": 3.5}}, "structure": {"cell": {"a": 8.467, "b": 8.387, "c": 8.796}, "sites": [["Zn", "4a", 0.1727, 0.1746, 0], ["C", "4a", 0.0707, 0.471, 0.1713], ["C", "4a", 0.1818, 0.6489, 0.0307], ["P", "4a", 0.0441, 0.0384, 0.2986], ["O", "4a", 0.0127, 0.1278, 0.8469], ["O", "4a", 0.1005, 0.8591, 0.7427], ["O", "4a", 0.1182, 0.1335, 0.426], ["O", "4a", 0.1567, 0.0164, 0.1621], ["N", "4a", 0.0898, 0.6288, 0.1555], ["N", "4a", 0.1473, 0.3982, 0.0609], ["N", "4a", 0.2187, 0.5114, 0.9703], ["H", "4a", 0.0032, 0.4138, 0.2597], ["H", "4a", 0.0465, 0.7176, 0.2256], ["H", "4a", 0.1913, 0.9246, 0.7022], ["H", "4a", 0.2173, 0.7633, 0.9873]], "relaxed_in": "r²SCAN+rVV10", "starting_structure": "a measured one from the Crystallography Open Database"}, "ground_state": {"method": "r²SCAN+rVV10", "program": "our DFT code", "energy_above_hull_meV_per_atom": 133, "magnetic_order": "none"}, "run_times": {"this_property": ["Our DFT code, r²SCAN+rVV10 single point with Bader charges (60 atoms, 72 k-points): 51 s on 16 vCPUs (AMD EPYC)."]}}